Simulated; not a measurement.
{"formula": "C5H5Cs", "space_group": "Pnma", "property": "orbital make-up of the electronic states", "method": {"name": "r²SCAN+rVV10, with Löwdin's projections of the states", "program": "our DFT code", "known_error": "In our tests on 61 crystals, our DFT code and VASP agreed within 0.05 eV on a centre and 1 point on a share nine times in ten, but another choice of orbitals often changes a share by 10 to 60% of itself, and typically moves a centre by 0.1 eV, or by 0.3 for an early metal's d and 0.7 for a metal's p."}, "notes": ["Our DFT code projects the states on free atoms' orbitals, made orthogonal by Löwdin's method, and our own script averages over energy, so counts and shares are approximate.", "A shell's centre is the mean energy of the middle 80% of its filled states, over all its element's atoms, and its marks are the means around their 10% and 90% points. Its count includes its share of the bonds, so a formally empty shell has one too.", "Energies are from the valence-band top, and states are counted down to −12 eV, or −17 for Cs 5p and C 2p. A shell may have gaps between its marks, so its centre is a mean and needn't be a level. Weight in a distant band can pull a mark far out, and the centre too.", "The shares of the highest filled and the lowest empty state are means over any states that are degenerate with them. Those within 0.3 eV can differ, since a flatter band nearby can outweigh that state.", "The empty d shell of Cs isn't projected on, so the other atoms' shares take in part of that weight.", "These states are calculated without spin–orbit coupling, which would split Cs 5p.", "The remaining notes are on the crystal's structure and ground state.", "The gap in r²SCAN+rVV10 is typically 20 to 30% too narrow, by our tests."], "caution": "Some of these results are doubtful; see the notes after them.", "structure": {"cell": {"a": 11.371, "b": 8.57, "c": 5.498}, "sites": [["Cs", "4c", 0.138, 0.25, 0.0188], ["C", "4c", 0.4265, 0.25, 0.0635], ["C", "8d", 0.1026, 0.6165, 0.7011], ["C", "8d", 0.1498, 0.6675, 0.9252], ["H", "4c", 0.4588, 0.25, 0.8786], ["H", "8d", 0.0904, 0.4975, 0.6394], ["H", "8d", 0.1796, 0.5954, 0.075]], "relaxed_in": "r²SCAN+rVV10", "starting_structure": "a measured one from the Crystallography Open Database"}, "values": {"filled_shells": {"Cs 5p": {"electrons_per_atom": 6.0, "centre_eV": -7.69, "lower_mark_eV": -8.3, "upper_mark_eV": -6.8}, "C 2p": {"electrons_per_atom": 3.2, "centre_eV": -4.38, "lower_mark_eV": -9.8, "upper_mark_eV": -0.2}, "H 1s": {"electrons_per_atom": 0.7, "centre_eV": -6.22, "lower_mark_eV": -8.7, "upper_mark_eV": -4.0}}, "shares_within_0.3_eV_of_the_valence_band_top_percent": {"C 2p": 97, "the rest": 3}, "shares_within_0.3_eV_of_the_conduction_band_bottom_percent": {"C 2p": 43, "H 1s": 4, "the rest": 52}, "shares_of_the_highest_filled_state_percent": {"C 2p": 98, "the rest": 2}, "shares_of_the_lowest_empty_state_percent": {"C 2p": 58, "H 1s": 2, "the rest": 40}}, "ground_state": {"method": "r²SCAN+rVV10", "program": "our DFT code", "energy_above_hull_meV_per_atom": 49, "magnetic_order": "none"}, "notes_on_the_results": {"notes": ["The highest energy at which Cs 5p holds most of the states is −7.27 eV, and the next band begins 2.45 eV above that.", "The rest of the states lies in shells that aren't named, such as most elements' outer s, or in no orbital, as between the atoms. At the conduction-band bottom it is so large that the named shells are a poor description. Most metals' empty p shells aren't projected on, so their neighbours' counts and shares take in part of that weight.", "The remaining notes are on the crystal's structure and ground state.", "Its volume ends 7% smaller than in the measured structure from which it began. The calculation leaves out thermal and zero-point expansion."]}, "run_times": {"this_property": ["Our DFT code, r²SCAN+rVV10 single point with density of states (44 atoms, 45 k-points, 350-point k-mesh for the density of states): 49 s on 16 vCPUs (AMD EPYC)."]}}